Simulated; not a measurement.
{"formula": "Ca3Ag4Al4", "space_group": "I-43m", "property": "plasma frequency and Fermi velocity", "method": {"name": "r²SCAN", "program": "The DFT code and BoltzTraP2 26.3.1", "known_error": "In our tests on 28 metals, its plasma frequencies missed the measured ones by 13% in the median and were mostly too high, most of all in the magnets Fe and FeSn, at 1.7 and 2.6 times the measured."}, "notes": ["BoltzTraP2 interpolated the bands from 104 irreducible k-points. The sums over the Fermi surface are at 300 K, without spin–orbit coupling. The plasma frequency is Drude's, unscreened. All electrons are taken to have one mean free path λ, which isn't calculated. Correlations that make electrons heavier are left out."], "structure": {"cell": {"a": 7.924}, "sites": [["Ca", "6b", 0, 0.5, 0.5], ["Ag", "8c", 0.1952, 0.1952, 0.1952], ["Al", "8c", 0.3753, 0.3753, 0.3753]], "relaxed_in": "r²SCAN", "starting_structure": "a calculated one from the Alexandria database"}, "values": {"plasma_frequency_eV": 2.93, "rms_fermi_velocity_1e5_m_per_s": 3.42, "resistivity_times_mean_free_path_1e-16_ohm_m2": 21.1}, "ground_state": {"method": "r²SCAN", "program": "dft", "energy_above_hull_meV_per_atom": 54, "magnetic_order": "none"}, "notes_on_the_results": {"notes": ["On their own k-mesh, these sums have 0.63 states per eV and atom at the Fermi level."]}, "run_times": {"this_property": ["r²SCAN single point with band energies, 2 runs (11 atoms, 6×6×6 k-mesh): 17 s (bands at 20 k-points) and 25 s (bands at 47 k-points) on 4 vCPUs (AMD EPYC).", "r²SCAN single point with band energies, 3 runs (11 atoms, 6×6×6 k-mesh): from 13 s (bands at 104 k-points) to 30 s (bands at 320 k-points) on 16 vCPUs (AMD EPYC), summing to 69 s.", "BoltzTraP2, band interpolation and Boltzmann transport, 3 runs (11 atoms, 3 bands): from 2 s (20 irreducible k-points) to 3 s (104 irreducible k-points) on 4 vCPUs (AMD EPYC), summing to 7 s.", "Together these used 22 vCPU-minutes."]}}